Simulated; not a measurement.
{"property": "capture of carriers at a defect's level", "host": "4H-SiC", "formula": "SiC", "space_group": "P6_3mc", "defect": "As on a site of Si next to S on a site of C", "symbol": "As_Si–S_C", "level": "(+3/+2)", "lies_on": "the hexagonal site of C and the hexagonal site of Si", "series": ["Capture at the levels of As_Si–S_C in 4H-SiC", "Capture at the (+3/+2) level of As_Si in 4H-SiC, alone and with a neighbouring defect", "Capture at the (+3/+2) level of S_C in 4H-SiC, alone and with a neighbouring defect"], "method": "Every value is calculated by DFT, and not measured, in our plane-wave PAW DFT code. Each is under its method's name: the screened hybrid HSE06; DD-r²SCAN, which is r²SCAN with a share of 1/ε∞ = 0.151 of unscreened exact exchange; the middle-range hybrid HISS; or plain r²SCAN, whose gap is too narrow. The cell has 160 sites, on r²SCAN's lattice, with a shifted 2×2×2 k-mesh and smooth cutoffs centred on 390 eV (HSE06, DD-r²SCAN, HISS and r²SCAN). Each charge's start came from a search of many sites, shapes and spins in r²SCAN and HSE06, on an earlier build. HSE06 relaxed those starts. To find two states that a downhill path joins, one charge's structure is then given the other charge and relaxed. Each method relaxed both states at those spins, and followed each along the line through the minima, with closed shells kept unpolarised. Lower electronic states were searched for at both minima's structures, and not at the other points. The points take a looser SCF tolerance than the default, which moved a test's energy by under 0.2 meV. Where the carrier leaves its orbital on the defect, the difference of the two curves is extended as a straight line. Levels have Kumagai and Oba's correction (Phys. Rev. B 89, 195205), and count from that method's own band edges. The ions beyond the cell are added, as a second vibration that a point charge displaces, to the relaxation energies, Huang–Rhys factors, light, barriers and cross-sections. Cross-sections follow Alkauskas, Yan and Van de Walle (Phys. Rev. B 90, 075202), on each method's anharmonic curves. All take HSE06's electron–phonon coupling with the bands within 26 meV of the edge, uncorrected for the cell's charge, and a point charge's Sommerfeld factor at HSE06's harmonic mean mass. That analysis is by our own code. There is no spin–orbit coupling, dispersion term, vibrational entropy or narrowing of the gap by vibrations.", "lab_check": {"result": "This kind missed most of the marks that were set before it was compared with measurements. Only its levels passed. The figures are HSE06's, mostly for Si, Ge and GaN, and no gate oxide or silicon nitride was checked.", "levels": "Passed in HSE06 and DD-r²SCAN, and missed in the other two. 55 of 57 were found, and missed by 0.13 eV on average (10% of the gap), and by up to 0.67. DD-r²SCAN's missed by 0.13, HISS's by 0.18 and r²SCAN's by 0.28. Differences within a host missed by 0.14 eV, which is 90% of their mean size, though those over 0.2 eV had the right sign in 93% of pairs. The only three in oxides (Ga₂O₃ and ZnO) were all about 0.4 eV too shallow (34 to 71% of their depth). HSE06's gaps of GaN and AlN are 8% too narrow, and the other hybrids' 5 to 16% too wide. Oxides' gaps may be further off.", "relaxation_energies": "Missed. 20 were too large by 0.17 eV on average (53% of the measured mean), as an offset and not a factor, and the other hybrids' were larger still. In GaN about 0.07 eV of that comes from how the measured ones are defined. Changes within a host were good to 28%, and those over 0.1 eV had the right sign in 96% of pairs. Ten phonon energies were 37% too low, largely as they leave out the ions beyond the cell.", "light": "Missed. All 16 energies were too low, by 0.45 eV on average (17%; DD-r²SCAN's missed by 12% and HISS's by 11%) and by up to 1.3 in ZnO, though changes over 0.2 eV within a host all had the right sign. Ten widths in GaN were within 11% on average, but their order was unreliable.", "cross_sections": "Missed badly. 30 of 44 got a value. The 16 that release under three times their relaxation energy were off by a median factor of 10, and by up to 10⁵. The other 14 were off by a median factor of about 6,000, and by up to 10¹⁰ or more, nearly all too low, as were all 7 at attractive centres.", "barriers": "Missed. The cross-sections' own had a value for only 11, which missed by 0.02 eV on average, or as much as their size. Of the 16 classical barriers on the curves, 8 were under 0.1 eV, and the rest were 0.12 to 2.3 eV. So a high barrier or a small cross-section here doesn't show that the real capture is slow."}, "known_error": "A random sample, of 69 levels of 25 defects, was repeated in HSE06 in a cell about twice as large, at one k-point. In gaps over 2 eV the levels moved by 0.3% of the gap on average, the relaxation energies by 1.5% of their mean and the barriers by 5% of theirs. In narrower gaps those were 1.3%, 7% and 27%, the last mostly in a few cases. Cross-sections typically moved under twofold, but at worst by over 10⁵ (in Ge). By the later, fuller set of those repeats, about one in nine distances between the minima, and one in seven Huang–Rhys factors, moved by 10% or more. Searching 26 crossings in all coordinates changed their barriers by about 20% of their mean, and lowered 5 by over 0.1 eV. In a small cell, VASP's HSE06 repeated 172 sums of the two relaxation energies to 0.3% of their mean in the wider gaps, and to 0.5% in the narrower. In one more it ended in another electronic state, and was 55% higher. A barrier that rests on an extended curve is rough. Searching 61 defects again, with three times the random moves, found a lower state at 7 of their 183 stable charges (4%).", "definitions": "Q is the mass-weighted distance along the straight line from the higher charge's minimum (x = 0) to the lower's (x = 1). A charge's relaxation energy is its energy at the other's structure above its own minimum. Its phonon energy is from the cell's curvature along Q about that minimum, and its Huang–Rhys factor counts the phonons in its relaxation. A barrier on the curves is the least classical energy at which the two states meet, with the carrier at its band's edge. Tunnelling or a crossing off the line can make a real activation energy far lower, and a repulsive centre's field adds to it. Marcus's is (released − λ)²/4λ, for the mean relaxation energy λ, where the two are within twofold. A capture is inverted if it releases more than the final charge's relaxation energy. Light's energies are vertical ones, between the level and that band's edge. They're given where they lie in the gap and both charges keep the carrier on the defect, and don't show that it glows. A width is at half height, for a Gaussian. It takes one vibration along the line for all those in the cell, and so is narrower than they would give wherever soft and stiff ones both take part. A cross-section is for direct capture by many phonons alone, into one final structure, and is the coefficient over √(3kT/m), with the density-of-states mass. It leaves out capture through excited or hydrogen-like states, other vibrations, Auger capture and light, so a real one can be far larger. The carrier is taken to be in its band, though many oxides trap holes by themselves. A host's atom between the sites, with an empty site beside it, has sometimes just swung aside by about 1 Å, with its bonds whole. A small v is a vacancy.", "notes_with_values_in_HSE06_unless_they_name_another_method": ["Some of these results are doubtful; see the notes after them."], "band_gap_eV": {"HSE06": 3.14, "DD-r²SCAN": 3.5, "HISS": 3.68, "r²SCAN": 2.61}, "level_above_valence_band_eV": {"HSE06": 1.36, "DD-r²SCAN": 1.44, "HISS": 1.66, "r²SCAN": 0.93}, "distance_between_the_minima_u½Å": {"HSE06": 2.66, "DD-r²SCAN": 2.65, "HISS": 2.7, "r²SCAN": 2.59}, "longest_move_of_an_atom_Å": {"HSE06": 0.29, "DD-r²SCAN": 0.29, "HISS": 0.3, "r²SCAN": 0.29}, "part_of_each_relaxation_energy_from_ions_beyond_the_cell_eV": 0.09, "states": [{"charge": 3, "net_spin_μB": 0, "structure_in_HSE06": "One As lies on a 4-fold site of Si, with 3 C at 1.88 Å and 1 S at 2.23 Å. One S lies on a 4-fold site of C, with 3 Si at 2.19 Å and 1 As at 2.23 Å. Those two atoms are 2.23 Å apart.", "relaxation_energy_eV": {"HSE06": 0.85, "DD-r²SCAN": 0.88, "HISS": 0.94, "r²SCAN": 0.8}, "phonon_energy_meV": {"HSE06": 33, "DD-r²SCAN": 33, "HISS": 34, "r²SCAN": 32}, "Huang_Rhys_factor": {"HSE06": 24.0, "DD-r²SCAN": 24.0, "HISS": 25.0, "r²SCAN": 23.0}}, {"charge": 2, "net_spin_μB": 1, "structure_in_HSE06": "One As lies 0.58 Å from a 4-fold site of Si, with 3 C at 1.89 Å and 1 S at 2.48 Å. One S lies on a 4-fold site of C, with 3 Si at 2.16 Å and 1 As at 2.48 Å. Those two atoms are 2.48 Å apart.", "relaxation_energy_eV": {"HSE06": 0.7, "DD-r²SCAN": 0.74, "HISS": 0.79, "r²SCAN": 0.66}, "phonon_energy_meV": {"HSE06": 28, "DD-r²SCAN": 29, "HISS": 29, "r²SCAN": 28}, "Huang_Rhys_factor": {"HSE06": 22.0, "DD-r²SCAN": 23.0, "HISS": 24.0, "r²SCAN": 21.0}}], "electron_capture": {"reaction": "As_Si–S_C(+3) + e⁻ → As_Si–S_C(+2)", "centre": "attractive", "energy_released_eV": {"HSE06": 1.78, "DD-r²SCAN": 2.06, "HISS": 2.02, "r²SCAN": 1.68}, "barrier_rests_on_an_extended_curve_in": "HSE06, DD-r²SCAN, HISS and r²SCAN", "barrier_on_the_curves_eV": {"HISS": "0.7 to 1.2, by where the extension begins"}, "Marcus's_barrier_eV": {"HSE06": 0.33, "DD-r²SCAN": 0.49, "HISS": 0.39, "r²SCAN": 0.3}, "emitted_light_eV": {"HSE06": 1.08, "DD-r²SCAN": 1.32, "HISS": 1.23, "r²SCAN": 1.01}, "its_width_at_0_K_eV": {"HSE06": 0.36, "DD-r²SCAN": 0.37, "HISS": 0.38, "r²SCAN": 0.35}, "absorbed_light_that_frees_the_carrier_eV": {"HSE06": 2.62, "DD-r²SCAN": 2.94, "HISS": 2.96, "r²SCAN": 2.48}, "doubts_on_the_cross_section": "With the coupling at As_Si–S_C(+3) instead, HSE06 gives 3e-18 cm². An attractive centre often captures much faster through its hydrogen-like states.", "direct_multiphonon_cross_section_at_300_K_cm²": {"HSE06": 2.9e-19, "DD-r²SCAN": 5.5e-21, "r²SCAN": 6.8e-19}, "its_range_among_the_hybrids_in_decades": 1.7, "in_HSE06": {"coupling_eV_per_u½Å": 0.0082, "coupling_taken_at": "As_Si–S_C(+2)", "Sommerfeld_factor_at_300_K": 28.0, "coefficient_at_300_K_cm³_per_s": 5.6e-12, "cross_section_cm²": {"150 K": 1.5e-19, "450 K": 7.6e-19}, "its_activation_energy_near_300_K_eV": 0.05}}, "hole_capture": {"reaction": "As_Si–S_C(+2) + h⁺ → As_Si–S_C(+3)", "centre": "repulsive", "energy_released_eV": {"HSE06": 1.36, "DD-r²SCAN": 1.44, "HISS": 1.66, "r²SCAN": 0.93}, "barrier_on_the_curves_eV": {"HSE06": 0.09, "r²SCAN": 0.01}, "Marcus's_barrier_eV": {"HSE06": 0.11, "DD-r²SCAN": 0.13, "HISS": 0.18, "r²SCAN": 0.01}, "emitted_light_eV": {"HSE06": 0.52, "DD-r²SCAN": 0.57, "HISS": 0.72, "r²SCAN": 0.13}, "its_width_at_0_K_eV": {"DD-r²SCAN": 0.42, "HISS": 0.44}, "absorbed_light_that_frees_the_carrier_eV": {"HSE06": 2.06, "DD-r²SCAN": 2.18, "HISS": 2.45, "r²SCAN": 1.59}, "doubts_on_the_cross_section": "The coupling along the line is very weak, as it is where symmetry forbids it, so other vibrations, or a band just past the edge, may carry the capture. A point charge overstates the repulsion of so heavy or weakly screened a carrier.", "direct_multiphonon_cross_section_at_300_K_cm²": {"HSE06": 4.5e-24, "DD-r²SCAN": 2.9e-24, "HISS": "under 1e-24", "r²SCAN": 3.5e-23}, "in_HSE06": {"coupling_eV_per_u½Å": 0.0003, "coupling_taken_at": "As_Si–S_C(+3)", "Sommerfeld_factor_at_300_K": 2.2e-05, "coefficient_at_300_K_cm³_per_s": 4.1e-17, "cross_section_cm²": {"150 K": "under 1e-24", "450 K": 3.3e-23}, "its_activation_energy_near_300_K_eV": 0.14}}, "agreement_between_methods": {"the_level_lies": {"in the gap's lower half": "HSE06, DD-r²SCAN, HISS and r²SCAN"}, "the_lower_barrier_on_the_curves_is": {"the hole's": "HSE06, DD-r²SCAN and r²SCAN"}, "the_electron's_capture_is": {"inverted": "HSE06, DD-r²SCAN, HISS and r²SCAN"}, "the_hole's_capture_is": {"inverted": "HSE06, DD-r²SCAN, HISS and r²SCAN"}, "range_of_λ_among_the_hybrids_as_percent_of_its_mean": 11}, "atoms_in_HSE06": {"orbital_that_takes_the_carrier": "By Löwdin's projections at x = 0.5 and one k-point, which can make like atoms differ, it has 41% on As1 (mostly p) and 14% on S1 (mostly p), and 5% on the half of the atoms that is furthest from the defect.", "bonds_and_near_distances_that_change_most_Å_from_+3_to_+2": ["As1–S1 2.235 → 2.484", "Si3–S1 2.193 → 2.158", "Si2–S1 2.191 → 2.156", "Si1–S1 2.191 → 2.156", "Si5–C2 1.914 → 1.889", "Si4–C3 1.914 → 1.889"], "columns": "atom | place at x = 0, in Å from the defect's middle | move to x = 1, in Å | moments at x = 0 and 1, in μB | Bader charges likewise", "nearest_atoms": ["As1 | 0.00 0.00 -1.12 | 0.00 0.00 -0.29 | 0.00 0.34 | 1.43 1.09", "S1 | 0.00 0.00 1.12 | 0.00 0.00 -0.04 | 0.00 0.07 | -1.34 -1.48", "C1 | -1.59 -0.92 -1.51 | -0.04 -0.02 0.00 | 0.00 0.04 | -2.28 -2.32", "C2 | 1.59 -0.92 -1.51 | 0.04 -0.02 0.00 | 0.00 0.04 | -2.28 -2.32", "C3 | 0.00 1.84 -1.51 | 0.00 0.05 0.00 | 0.00 0.04 | -2.28 -2.32", "Si1 | 0.00 2.08 1.80 | 0.00 -0.05 0.00 | 0.00 0.01 | 2.85 2.86", "Si2 | 1.81 -1.04 1.80 | -0.04 0.03 0.00 | 0.00 0.01 | 2.85 2.86", "Si3 | -1.81 -1.04 1.79 | 0.04 0.03 0.00 | 0.00 0.01 | 2.85 2.86", "Si4 | 1.57 2.70 -0.84 | -0.01 0.00 0.01 | 0.00 0.01 | 2.86 2.87", "Si5 | 3.12 0.01 -0.84 | -0.01 -0.01 0.01 | 0.00 0.01 | 2.86 2.87"]}, "curves_in_HSE06": {"columns": "x | Q in u½Å | the cell's energy in eV above its own minimum, of As_Si–S_C(+3) | of As_Si–S_C(+2). Brackets mark a point that the curve leaves out, as one charge's electrons are changing their state there or before it, and a dash one that wasn't obtained.", "points": ["-1.47 | -3.91 | 2.639 | –", "-1.13 | -2.99 | 1.431 | –", "-0.78 | -2.06 | 0.628 | –", "-0.41 | -1.09 | 0.162 | (1.085)", "0.00 | 0.00 | 0.000 | 0.607", "0.25 | 0.66 | 0.054 | 0.347", "0.50 | 1.33 | 0.205 | 0.158", "0.75 | 1.99 | 0.443 | 0.041", "1.00 | 2.66 | 0.757 | 0.000", "1.47 | 3.90 | 1.521 | 0.154", "1.91 | 5.09 | 2.446 | 0.615", "2.36 | 6.27 | 3.555 | 1.409", "2.83 | 7.51 | (4.929) | 2.605"]}, "host_crystal": {"primitive_cell_Å": ["3.0779 0.0000 0.0000", "-1.5390 2.6655 0.0000", "0.0000 0.0000 10.0772"], "supercell_matrix": [[0, 4, 0], [2, -1, -1], [-5, -2, 0]], "nearest_image_Å": 12.3, "means_over_directions_in_r²SCAN": {"optical_permittivity": 6.64, "static_permittivity": 10.0, "mean_longitudinal_optical_phonon_meV": 121}, "masses_of_one_band_and_valley_in_HSE06": {"electron": {"density_of_states": 0.35, "harmonic_mean": 0.34}, "hole": {"density_of_states": 1.6, "harmonic_mean": 0.68}}}, "notes_on_the_results": {"notes_with_values_in_HSE06_unless_they_name_another_method": ["In the search for starts this pair at +3 and +2 lay above its separated parts at every Fermi level, so there it isn't bound, and would last only while they can't move.", "In HISS the range of the electron's barrier includes an extension from a point at which two orbitals seem to mix, which tends to be too high."]}, "run_times": ["HSE06 relaxation and search for lower electronic states in our DFT code, 3 runs (160 atoms): 23 to 29 s each on one H100.", "HSE06 in our DFT code: both charges' relaxations, the points of both curves, and the searches for lower electronic states (160 atoms): 181 s on one H100.", "HSE06 relaxation of the perfect supercell, and band edges in the primitive cell, in our DFT code (160 atoms): 12 s on one H200.", "HSE06 electron–phonon couplings with the band edges in our DFT code (160 atoms): 113 s on one H100.", "DD-r²SCAN in our DFT code: both charges' relaxations, the points of both curves, and the searches for lower electronic states (160 atoms): 203 s on one H100.", "DD-r²SCAN relaxation of the perfect supercell, and band edges in the primitive cell, in our DFT code (160 atoms): 15 s on one H100.", "HISS in our DFT code: both charges' relaxations, the points of both curves, and the searches for lower electronic states (160 atoms): 214 s on one H100.", "HISS relaxation of the perfect supercell, and band edges in the primitive cell, in our DFT code (160 atoms): 33 s on one H200.", "r²SCAN in our DFT code: both charges' relaxations, the points of both curves, and the searches for lower electronic states (160 atoms): 769 s on 32 vCPUs (Intel Xeon 6975P-C).", "r²SCAN relaxation of the perfect supercell, and band edges in the primitive cell, in our DFT code (160 atoms): 17 s on 32 vCPUs (AMD EPYC)."]}